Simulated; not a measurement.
{"formula": "TlGaCl4", "space_group": "Pnma", "property": "vacancy", "of": {"defect": "Cl vacancy", "charge": 0}, "method": {"name": "r²SCAN+rVV10 supercell, relaxed in a fixed cell", "program": "dft", "known_error": "In 25 pure metals the vacancy's energy was 0.3 eV from the measured one on average and up to 1.1 eV off, and five vacancies other than O's in compounds with a gap were 0.2 to 1.1 eV too low; no alloy or metallic compound was checked, and of magnetic compounds only two oxides, whose O vacancies were 0.3 and 0.9 eV too high."}, "notes": ["Only the neutral defect was calculated, though in a crystal with a gap a charged one may cost less.", "An element's sites are numbered in the order in which the structure lists them.", "The values leave out spin–orbit coupling.", "The remaining notes are on the crystal's structure and ground state.", "Without spin–orbit coupling, the gap in r²SCAN+rVV10 of a halide of Tl or Pb is typically about 10% too narrow.", "With spin–orbit coupling a gap in r²SCAN+rVV10 is usually too narrow, so it needn't be nearer the real one than the gap without."], "structure": {"cell": {"a": 10.564, "b": 6.959, "c": 9.275}, "sites": [["Tl", "4c", 0.1923, 0.25, 0.2113], ["Ga", "4c", 0.066, 0.25, 0.6869], ["Cl", "4c", 0.2409, 0.25, 0.5625], ["Cl", "4c", 0.3971, 0.25, 0.9471], ["Cl", "8d", 0.0675, -0.0016, 0.8275]], "relaxed_in": "r²SCAN+rVV10", "starting_structure": "a calculated one from the Materials Project"}, "values": {"formation_energy_with_its_atom_put_in_its_element_eV": null, "element_as": null, "change_of_net_moment_muB": null}, "ground_state": {"method": "r²SCAN+rVV10", "program": "dft", "energy_above_hull_meV_per_atom": 0, "magnetic_order": "none"}, "notes_on_the_results": {"notes": ["Its energy isn't settled. Of the 56 atoms over 5.0 Å away, it moves 3 by more than the 0.5 Å that is allowed. The largest such move is Cl's 0.70 Å, so the supercell may be too small for it, or the crystal unstable. The crystal itself has a lower form, into which the defect lets it relax. With the atom put back, the supercell of 72 atoms relaxes to 3 meV per atom under the crystal, or 0.21 eV in all. There Cl has moved furthest, by 0.52 Å, and to within 0.1 Å the space group is Pna2_1. In a supercell of 72 atoms that repeats every 11.6 Å, the calculation gave 3.31 eV for the vacancy on Cl3, against Cl₂ molecules. The vacancy is set against the supercell relaxed without it, which lies 0.21 eV under the undistorted crystal. The cell's net moment changed by 1.00 μB. A lone vacancy's energy in this crystal may be very different, so nothing here counts as a value. A learned potential (PET-OMat) finds the crystal itself ready to distort, as DFT does, so DFT started from the undistorted crystal. Other minima weren't looked for, and one may be lower."]}, "run_times": {"this_property": ["The learned potential PET-OMat, relaxations of a supercell with a vacancy (71 atoms, 3 defect positions): 2.7 min on 16 vCPUs (AMD EPYC).", "r²SCAN+rVV10 relaxation in a fixed cell, 7 runs (4 k-points): from 50 s (71 atoms, 10 steps) to 1.9 min (71 atoms, 16 steps) on 16 vCPUs (AMD EPYC), summing to 8.0 min.", "r²SCAN+rVV10 single point, 11 runs: from 17 s (24 atoms, 36 k-points) to 91 s (71 atoms, 12 k-points, spin-polarised) on 16 vCPUs (AMD EPYC), summing to 8.4 min.", "r²SCAN+rVV10 single point (24 atoms, 12 k-points): 16 s on 4 vCPUs (AMD EPYC).", "Together these used 5.1 vCPU-hours.", "Its runs, timed or not, include those on the perfect crystal, but not any shared ones behind its element's energy."]}}